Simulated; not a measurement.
{"formula": "LiSrTeBr", "space_group": "R-3m", "property": "refractive index and optical absorption", "method": {"name": "r²SCAN+rVV10 by independent particles, moved to HSE06's gap, without excitons, local fields, phonons or spin–orbit coupling", "program": "dft", "known_error": "In our tests on 54 crystals with direct gaps over 1.2 eV, it missed the refractive index measured below the gap by 3% on average, while Abbe numbers were about a quarter too high, and absorption near the edge was often only half the measured."}, "notes": ["Local fields would lower the index and the absorption most for light polarised perpendicular to its layers. In our tests on four layered semiconductors, that index less the one within the layers was 0.2 to 0.6 too high, so a large birefringence may be half the real one, and a small one many times too small or of the wrong sign. If p, d or f levels of Te form a band edge, spin–orbit coupling mixes them, which can shrink the spread between polarisations.", "The onsets share the error of HSE06's gap. In our tests on 150 semiconductors to which it gave 1 to 4 eV, HSE06 missed the measured gap by 0.3 eV on average, and was up to about 1 eV too narrow in ionic ones.", "The remaining notes are on the crystal's structure and ground state.", "The gap in r²SCAN+rVV10 is typically 20 to 30% too narrow, by our tests.", "With spin–orbit coupling a gap in r²SCAN+rVV10 is usually too narrow, so it needn't be nearer the real one than the gap without."], "caution": "Some of these results are doubtful; see the notes after them.", "structure": {"cell": {"a": 4.65, "c": 39.776}, "sites": [["Li", "6c", 0, 0, 0.1904], ["Sr", "6c", 0, 0, 0.4037], ["Te", "6c", 0, 0, 0.12], ["Br", "6c", 0, 0, 0.2995]], "relaxed_in": "r²SCAN+rVV10", "starting_structure": "a calculated one from the Alexandria database"}, "values": {"refractive_index_at_long_wavelengths": 2.06, "electronic_permittivity": 4.24, "refractive_index_at_589_nm": 2.15, "refractive_index_at_589_nm_by_polarisation": {"across c": 2.16, "along c": 2.14}, "birefringence_at_long_wavelengths": 0.018, "birefringence_at_589_nm": 0.024, "abbe_number": 16, "onset_of_direct_absorption_at_1_per_μm_eV": 4.07, "onset_above_band_gap_eV": 0.42, "onset_of_direct_absorption_at_10_per_μm_eV": 4.42, "direct_absorption_at_589_nm_per_μm": 0, "efficiency_of_an_ideal_solar_cell_0.5_μm_thick_by_direct_absorption_percent": 0.0}, "ground_state": {"method": "r²SCAN+rVV10", "program": "dft", "energy_above_hull_meV_per_atom": 50, "magnetic_order": "none"}, "notes_on_the_results": {"notes": ["Every transition is moved up by 0.32 eV, which makes the least direct gap 3.97 eV, as in HSE06. The band gap in HSE06 is 3.65 eV, and without phonons nothing is absorbed between the two.", "The transition across r²SCAN+rVV10's least direct gap, at Γ, is allowed: its Kane energy 2|p|²/m is 3.83 eV, as a mean over polarisations (5.7 across c and 0.00 along c). That is summed over the 2 transitions within about 0.03 eV of the lowest.", "Some polarisation reaches 1 per μm at 4.02 eV, and at 4.29 eV all of them do, a spread of 0.27 eV. By axis, it is first reached at 4.02 eV across c and 4.29 eV along c.", "Up to 11 eV, the mean ε₂, smoothed by 0.1 eV, has peaks of 7.1 at 4.8 eV and 9.1 at 6.2 eV.", "Spin–orbit coupling, which is left out, narrows the least direct gap by 0.27 eV, and may move the onsets by as much."]}, "run_times": {"this_property": ["HSE06 single point with band energies (8 atoms, 25 k-points, bands at 4 k-points): 13 s on 16 vCPUs (Intel Xeon).", "r²SCAN+rVV10 single point with independent-particle optics (8 atoms, 100 k-points, 90 bands, k·p interpolation between the k-points): 53 s on 4 vCPUs (Intel Xeon).", "r²SCAN+rVV10 single point with independent-particle optics (8 atoms, 100 k-points, 1 k-point for the optics, 32 empty bands): 28 s on 4 vCPUs (Intel Xeon).", "Together these used 8.9 vCPU-minutes."]}}